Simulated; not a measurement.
{"formula": "PaPuGe2O8", "space_group": "I-4m2", "property": "refractive index and optical absorption", "method": {"name": "r²SCAN by independent particles, moved to HSE06's gap, without excitons, local fields, phonons or spin–orbit coupling", "program": "dft", "known_error": "In our test on PbTe, whose gap spin–orbit coupling nearly closes, this method falsely made it a solar cell of 28% efficiency."}, "notes": ["Spin–orbit coupling, which is left out, splits a partly filled f shell, and may change the gap and this spectrum markedly.", "The onsets share the error of HSE06's gap. We have no test on such magnets, and in our tests on four magnetic dioxides of actinides HSE06 missed the measured gap by 0.3 eV on average.", "Coordinates of k are in the reciprocal axes of the conventional cell.", "The remaining notes are on the crystal's structure and ground state.", "Few compounds of Pa have been made, so a missing competing phase is likelier than usual.", "A partly filled 5f shell has several states in r²SCAN, and a calculation can end in one that is up to 0.1 eV per atom above the lowest, with another gap and another ranking of the magnetic orders.", "r²SCAN puts the filled 5f levels of plutonium too high and the empty ones too low, so the real gap may be much wider than r²SCAN's, as it was by 1.5 to 2 eV in our tests of three dioxides.", "The ground state's two gaps alone don't show whether spin–orbit coupling has inverted the bands.", "With spin–orbit coupling a gap in r²SCAN is usually too narrow, unless the bands are inverted, so it needn't be nearer the real one than the gap without.", "r²SCAN can choose the wrong magnetic order, or give one to a crystal that really has none."], "caution": "Some of these results are doubtful; see the notes after them.", "structure": {"cell": {"a": 7.126, "c": 6.468}, "sites": [["Pa", "2a", 0, 0, 0], ["Pu", "2c", 0, 0.5, 0.25], ["Ge", "2b", 0, 0, 0.5], ["Ge", "2d", 0, 0.5, 0.75], ["O", "8i", 0.1772, 0, 0.6881], ["O", "8i", 0.3105, 0, 0.0762]], "relaxed_in": "r²SCAN", "starting_structure": "a calculated one from the Alexandria database"}, "values": {"refractive_index_at_long_wavelengths": 2.14, "electronic_permittivity": 4.59, "refractive_index_at_589_nm": 2.39, "refractive_index_at_589_nm_by_polarisation": {"across c": 2.34, "along c": 2.48}, "birefringence_at_long_wavelengths": 0.039, "birefringence_at_589_nm": 0.139, "abbe_number": null, "onset_of_direct_absorption_at_1_per_μm_eV": 1.91, "onset_above_band_gap_eV": 0.05, "onset_of_direct_absorption_at_10_per_μm_eV": 1.91, "direct_absorption_at_589_nm_per_μm": 2.9, "efficiency_of_an_ideal_solar_cell_0.5_μm_thick_by_direct_absorption_percent": 23.3}, "ground_state": {"method": "r²SCAN", "program": "dft", "energy_above_hull_meV_per_atom": 54, "magnetic_order": "ferromagnetic"}, "notes_on_the_results": {"notes": ["Spin–orbit coupling takes much of r²SCAN's gap, so this spectrum, which lacks it, may be far from the real one.", "Every transition is moved up by 1.49 eV, which makes the least direct gap 1.91 eV, as in HSE06. The band gap in HSE06 is 1.86 eV, and without phonons nothing is absorbed between the two.", "The transition across r²SCAN's least direct gap, at the zone-boundary point k = (0.5, 0.5, 0.5), is weak: its Kane energy 2|p|²/m is 0.02 eV, as a mean over polarisations (0.03 across c and 0.00 along c). No transition at that point up to 3.0 eV higher has a mean Kane energy of 1 eV. But absorption is strong just above that gap, so the transition across the least direct gap doesn't describe the edge.", "Up to 9 eV, the mean ε₂, smoothed by 0.1 eV, has peaks of 3.9 at 2.4 eV, 1.5 at 3.1 eV and 4.1 at 6.3 eV.", "Light of 589 nm lies above the direct gap, so the index there is the real part of a complex one, which we haven't tested and which can change fast with the wavelength. The mean index doesn't rise from 656 nm to 486, where it is 3.35 and 1.30, so it has no Abbe number.", "Sunlight (AM1.5G) offers 18.0 mA/cm² above the band gap of 1.86 eV, of which a film 500 nm thick on a mirror, with no reflection at its front, absorbs 16.3. With only the radiative loss of a perfect absorber with that gap, a film's efficiency would be 23.3%. That is as uncertain as the absorption near the edge.", "The shift exceeds the gap that it corrects, so the strength of the absorption near the edge is uncertain. Where that absorption is strong, the index is uncertain too, even at long wavelengths. In a magnet one shift for all transitions is crude, and those within an ion's own shell, which colour many such crystals, are missing. With Pa and Pu, spin–orbit coupling could lower the edge by anything from almost nothing to about 1.2 eV, and no value from this spectrum is corrected for that. If p, d or f levels of Pa and Pu form a band edge, spin–orbit coupling mixes them, which can brighten a weak or forbidden transition, though not one that parity forbids. r²SCAN misplaces the f levels of Pa and Pu, so the transitions from or to them are unreliable.", "The remaining notes are on the crystal's structure and ground state.", "The ground state's moments on plutonium are the spins alone, without the orbital moments that spin–orbit coupling brings. The real moments on plutonium, and their order, may be quite different, or they may vanish."]}, "run_times": {"this_property": ["HSE06 single point with band energies, 2 runs (12 atoms, 45 k-points, bands at 5 k-points, spin-polarised): 2.2 to 2.5 min each on 16 vCPUs (Intel Xeon).", "PBEsol+U single point, 2 runs (12 atoms, 3×3×3 k-mesh, spin-polarised): 14 to 25 s each on 4 vCPUs (Intel Xeon).", "PBEsol+U search for the lowest filling of the orbitals (12 atoms, 3×3×3 k-mesh, spin-polarised, light settings): 89 s on 4 vCPUs (Intel Xeon).", "r²SCAN single point with independent-particle optics, 2 runs (12 atoms, 256 k-points, spin-polarised): 84 s (1 k-point for the optics, 39 empty bands) and 15 min (60 empty bands, k·p interpolation between the k-points) on 4 vCPUs (Intel Xeon).", "Together these used 2.5 vCPU-hours."]}}